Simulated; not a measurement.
{"formula": "BaCoGa6", "space_group": "P4/mmm", "property": "orbital make-up of the electronic states", "method": {"name": "r²SCAN, with Löwdin's projections of the states", "program": "our DFT code", "known_error": "In our tests on 61 crystals, our DFT code and VASP agreed within 0.05 eV on a centre and 1 point on a share nine times in ten, but another choice of orbitals often changes a share by 10 to 60% of itself, and typically moves a centre by 0.1 eV, or by 0.3 for an early metal's d and 0.7 for a metal's p."}, "notes": ["Our DFT code projects the states on free atoms' orbitals, made orthogonal by Löwdin's method, and our own script averages over energy, so counts and shares are approximate.", "A shell's centre is the mean energy of the middle 80% of its filled states, over all its element's atoms, and its marks are the means around their 10% and 90% points. Its count includes its share of the bonds, so a formally empty shell has one too.", "Energies are from the Fermi level, and states are counted down to −12 eV, or −17 for Ba 5p, Ga 4s and Ga 4p. A shell may have gaps between its marks, so its centre is a mean and needn't be a level. Weight in a distant band can pull a mark far out, and the centre too.", "Densities of states are of both spins, and are converged to about 5%, except beside narrow peaks and in dips. Those at the Fermi level are averaged over about 0.1 eV, so beside a steep edge they take in its tail.", "The rest of the states lies in shells that aren't named, such as most elements' outer s, or in no orbital, as between the atoms. Most metals' empty p shells aren't projected on, so their neighbours' counts and shares take in part of that weight.", "The empty d shell of Ba is projected on for the shares, and not for the counts.", "The d shell of Ba is wide enough to take in part of the neighbours' states, so its weight at the Fermi level can be too high.", "These states are calculated without spin–orbit coupling, which would split Ba 5p.", "The remaining notes are on the crystal's structure and ground state.", "r²SCAN puts the magnetic metals Cr, Fe and Co too low in energy beside many of their compounds, so one that has been made can seem unstable, most of all where that element is among its competing phases."], "caution": "The crystal's structure or ground state is in some doubt; see the notes after the results.", "structure": {"cell": {"a": 4.392, "c": 8.056}, "sites": [["Ba", "1a", 0, 0, 0], ["Co", "1b", 0, 0, 0.5], ["Ga", "2h", 0.5, 0.5, 0.1591], ["Ga", "4i", 0, 0.5, 0.3401]], "relaxed_in": "r²SCAN", "starting_structure": "a calculated one from the Alexandria database"}, "values": {"filled_shells": {"Ba 5p": {"electrons_per_atom": 5.9, "centre_eV": -13.42, "lower_mark_eV": -13.7, "upper_mark_eV": -11.4}, "Co 3d": {"electrons_per_atom": 7.8, "centre_eV": -2.21, "lower_mark_eV": -3.7, "upper_mark_eV": -0.9}, "Ga 4s": {"electrons_per_atom": 1.1, "centre_eV": -6.52, "lower_mark_eV": -9.7, "upper_mark_eV": -2.6}, "Ga 4p": {"electrons_per_atom": 2.2, "centre_eV": -3.4, "lower_mark_eV": -8.8, "upper_mark_eV": -0.7}}, "states_at_the_fermi_level_per_eV_per_atom": 0.32, "mean_states_per_eV_per_atom_in_ranges_from_the_fermi_level": {"−1.5 to 0 eV": 0.51, "−0.3 to 0 eV": 0.29, "0 to 0.3 eV": 0.37, "0 to 1.5 eV": 0.33}, "shares_at_the_fermi_level_percent": {"Ga 4p": 52, "Co 3d": 23, "Ba 5d": 13, "Ga 4s": 8, "the rest": 4}, "states_at_the_fermi_level_per_eV_per_atom_of_its_element": {"Ba 5d": 0.32, "Co 3d": 0.59, "Ga 4s": 0.033, "Ga 4p": 0.22}}, "ground_state": {"method": "r²SCAN", "program": "our DFT code", "energy_above_hull_meV_per_atom": 77, "magnetic_order": "antiferromagnetic"}, "notes_on_the_results": {"notes": ["Within 1.5 eV of the Fermi level the density of states, per eV and atom and averaged over about 0.1 eV, is highest (0.76) at −1.45 eV. Within 1.5 eV of the Fermi level it is lowest (0.23) at +0.95 eV.", "The remaining notes are on the crystal's structure and ground state.", "Only some starts reach its moments, and DFT often gives such a metal moments that the real one lacks, so this one's may not be real."]}, "run_times": {"this_property": ["Our DFT code, r²SCAN single point with density of states, 2 runs (16 atoms, 180 k-points, 968-point k-mesh for the density of states, spin-polarised): 30 to 47 s each on 16 vCPUs (AMD EPYC).", "Of these, the runs added for the analysis of the shells (methods run: r²SCAN) used 8.0 vCPU-minutes.", "Of these, the runs added for the analysis of the Fermi level (methods run: r²SCAN) used 13 vCPU-minutes.", "A calculation may also rest on runs that weren't added for it."]}}